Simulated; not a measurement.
{"formula": "MnGaSe3", "space_group": "Pnma", "property": "surface energy and work function", "of": {"face": "(1 0 0)", "termination": "Se, with Se at 0.11 Å and Mn at 0.22 Å beneath it as cut"}, "method": {"name": "r²SCAN on a slab", "program": "dft", "known_error": "In our r²SCAN tests on four faces of Fe and Ni, work functions were 0.25 to 1.0 eV too low, and Fe's mean surface energy matched measurement; other magnets' are untested."}, "notes": ["The slab was started in the crystal's magnetic order, and no other was tried at the face.", "The surface stress is rough: in our test on one face of a metal, it went from 0.8 to 1.9 N/m with the mesh and the thickness.", "The moments are sizes, for each element's outermost atoms, however deep those lie. Each is within a sphere whose radius is about 0.4 of its atom's shortest bond, so a change in that bond at the face changes the value by that alone.", "The cut breaks 8.4 Mn–Se (2.62 Å) bonds per nm², for the two new faces together.", "The slab is bare and stoichiometric. A learned potential (PET-OMat) chose its cut and starting positions, from which r²SCAN relaxed it, with its middle held. A reconstruction may have been missed, and no other thickness was tried.", "The remaining notes are on the crystal's structure and ground state.", "Without a U, r²SCAN can turn an insulating sulfide or selenide with moments into a metal, as r²SCAN did GaV₄S₈ in our tests, though most such metals had no gap in HSE06 either.", "r²SCAN can give a metal moments that are too large, or that the real one lacks, and can choose the wrong order."], "caution": "Some of these results are doubtful; see the notes after them.", "values": {"surface_energy_J_per_m2": 0.31, "work_function_eV": 5.67, "tensile_surface_stress_averaged_over_directions_N_per_m": 0.2, "outer_atoms_move_out_from_slab_middle_A": {"Se": 0.08}, "moment_within_spheres_of_topmost_atoms_μB": {"Mn": 4.03}, "their_moment_within_spheres_in_the_crystal_μB": {"Mn": 3.97}}, "structure": {"cell": {"a": 10.277, "b": 3.768, "c": 12.683}, "sites": [["Mn", "4c", 0.0983, 0.25, 0.1166], ["Ga", "4c", 0.2687, 0.25, 0.7976], ["Se", "4c", 0.0766, 0.25, 0.9063], ["Se", "4c", 0.0875, 0.25, 0.3247], ["Se", "4c", 0.2318, 0.25, 0.6102]], "relaxed_in": "r²SCAN", "starting_structure": "a calculated one from the Alexandria database", "slab": {"atoms": 40, "thickness_A": 20.6, "surface_cell": {"a": 3.77, "b": 12.68, "gamma": 90.0}}}, "ground_state": {"method": "r²SCAN", "program": "dft", "energy_above_hull_meV_per_atom": 32, "magnetic_order": "ferromagnetic", "kind_of_order_is_decided_in_this_method": false}, "notes_on_the_results": {"notes": ["The atoms of so soft a crystal can stay where the learned potential left them, with forces under the limit, so the outer atoms' moves are unsure.", "Another cut of this face, which the learned potential puts about as low or lower, wasn't calculated to the end or failed a check.", "The remaining notes are on the crystal's structure and ground state.", "Started from a learned potential's guess instead, DFT relaxes the crystal into another form, with space group Pnma and 25.40 Å³ per atom, which is 4 meV per atom lower."]}, "run_times": {"this_property": ["The learned potential PET-OMat, first guess at the structure, which DFT may not use (20 atoms): 9 s on 4 vCPUs (AMD EPYC).", "The learned potential PET-OMat, screening and relaxations of candidate slabs, 3 runs (at most 96 atoms): from 62 s (1 face) to 4.2 min (13 faces) on 16 vCPUs, summing to 7.2 min.", "r²SCAN relaxation in a fixed cell, 5 runs (spin-polarised, cell with vacuum): from 69 s (40 atoms, 30 k-points, 7 steps) to 3.0 min (40 atoms, 20 k-points, 8 steps) on 16 vCPUs, summing to 11 min.", "r²SCAN single point, 8 runs (spin-polarised): from 41 s (20 atoms, 525 k-points) to 2.6 min (40 atoms, 75 k-points, cell with vacuum) on 16 vCPUs, summing to 12 min.", "Together these used 8.2 vCPU-hours.", "These runs were for 5 cuts of its faces together."]}}